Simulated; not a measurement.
{"formula": "BaCuSi2P3", "space_group": "P2_1/m", "property": "point defect", "of": {"defect": "interstitial H"}, "method": {"name": "r²SCAN supercell at one k-point, searched from several starting structures in PBEsol, corrected for its size, and set against HSE06's band edges", "program": "VASP 6.6.1, with our DFT code for the band edges and the permittivity, and pydefect 0.10.1 for the correction", "known_error": "Hydrogen's levels were 0.07 eV from measured ones on average in eight semiconductors; formation energies were 0.5 eV off for Schottky and Frenkel pairs, nearly all in halides, and a like calculation of neutral oxygen vacancies was 0.8 eV off."}, "notes": ["Charges from +1 to −1 were calculated, in a supercell of 56 atoms whose images lie 9.5 Å apart. There, at one mean-value k-point, away from Γ, VASP relaxed 14 defect structures with PBEsol, and then, with r²SCAN, the best at each charge that the defect held. A relaxation stops, often at its first step in the second functional, once it is predicted to gain under 4 meV more in the first or 8 meV in the second, and that gain is counted. One that runs out of steps may have up to 50 meV left. The size correction (after Kumagai and Oba) uses a static permittivity of 13.0 to 17.2 by axis.", "H₂ is taken as no richer than at 1000 K and 1 bar, and all else is at 0 K.", "Only its likeliest places were calculated, so a lower one may have been missed. Only the nearest neighbours are listed, so longer bonds may be left out."], "caution": "Some of these results are doubtful; see the notes after them.", "structure": {"cell": {"a": 4.56, "b": 10.198, "c": 6.97, "beta": 109.24}, "sites": [["Ba", "2e", 0.2207, 0.25, 0.0088], ["Cu", "2e", 0.4138, 0.25, 0.5973], ["Si", "4f", 0.231, 0.559, 0.5274], ["P", "2e", 0.9147, 0.25, 0.3685], ["P", "4f", 0.3785, 0.5539, 0.2467]], "relaxed_in": "r²SCAN", "starting_structure": "a calculated one from the Open Quantum Materials Database"}, "values": {"host_band_gap_eV": 1.14, "stable_charges": [1, -1], "further_charges_may_be_stable": true, "transition_levels": [{"charges": "+1/-1", "above_valence_band_eV": 0.92, "below_conduction_band_eV": 0.22}], "formation_energy_with_fermi_level_at_valence_band_top_eV": {"+1": 0.88, "-1": 2.71}, "formation_energy_with_fermi_level_in_mid_gap_eV": 1.45, "growth_for_these_energies": {"favours_the_defect": "most", "chemical_potentials_from_elements_at_0_K_eV": {"H": -0.71}, "in_equilibrium_with": ["H₂ gas at 1000 K and 1 bar"]}}, "ground_state": {"method": "r²SCAN", "program": "our DFT code", "energy_above_hull_meV_per_atom": 8, "magnetic_order": "none"}, "notes_on_the_results": {"notes": ["Aligned by the mean electrostatic potential, HSE06's valence-band top lies 0.28 eV below r²SCAN's, and its conduction-band bottom 0.07 eV above r²SCAN's, whose gap is 0.78 eV with the supercell's settings. Unless it is said below, a deep level stays put while those edges move, so its depth changes by that edge's shift.", "The level (+1/−1) is where those two charges cross, but the charge 0 may be stable between them, since the search for a trapped electron found only one that has at most a quarter of its orbital on any one atom, and whose depth this method can't give. The charge of −1 may not be stable at all, since the state at a charge of 0 may lie lower.", "At a charge of +1, it has 1 P at 1.44 Å. At a charge of −1, it has 1 Si at 1.57 Å.", "These further numbers aren't settled. At a charge of 0 the search for a trapped electron found one that is bound by 0.02 eV, but only 19% of it lies on its leading atom. The distortion that traps the electron costs 0.66 eV, so that its light would peak at 0.46 eV.", "The remaining notes are on the crystal's structure and ground state.", "At its size, the gap in r²SCAN is typically 20 to 40% too narrow, by our tests, and can be under half the real one."]}, "run_times": {"this_property": ["Our DFT code, r²SCAN single point (14 atoms, 40 k-points): 11 s on 4 vCPUs (AMD EPYC).", "Our DFT code, HSE06 single point with band energies (14 atoms, 48 k-points, bands at 2 k-points): 2.7 min on 16 vCPUs (AMD EPYC).", "Our DFT code, r²SCAN single point with band energies (14 atoms, 81 k-points, bands at 4 k-points): 10 s on 4 vCPUs (AMD EPYC).", "Our DFT code, r²SCAN DFPT Γ-point phonons, permittivity and Born charges with their ground state (14 atoms, 90 k-points, further k-points of its own for the field's response): 2.5 min on 16 vCPUs (AMD EPYC).", "pydefect, finite-size charge corrections, 17 runs: 2 to 4 s each on 4 vCPUs, summing to 38 s.", "Its runs, timed or not, include those on the perfect crystal, and any on an element, but not those behind its hull of competing phases."]}}